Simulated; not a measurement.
{"series": "dissociative adsorption, as the crystal changes (reaction: SiH₄(g) → SiH₃* + H*; face: (0001)-2×2 with metal adatoms; cover of the other sites: none; site: an adatom and the nearest rest atom)", "what_changes": "the crystal", "about": "These values are gathered from the members' own records, and the series may have further members that aren't given here. A pair of members is compared in the methods that have both. The methods disagree on it if two put it in opposite orders, each by more than any stated margin, and it's otherwise too close to tell if one is within that margin. Signs are counted likewise. A percentage is null where the mean size is within the margin. Agreement between methods doesn't show that they're right.", "quantities": [{"quantity": "the barrier from the lowest earlier minimum on the surface to the saddle, in eV", "methods_and_checks": ["Plane-wave PAW DFT on slabs in the DFT code, with no zero-point terms. A learned potential proposed the structures, r²SCAN+rVV10 converged them, and any other method is a single point on those. This sort of step missed our check against measurements. Against 3 measured activation energies of hydrides' and HCl's sticking on Si(001) and Ge(001), with zero-point terms added and the lowest of our mechanisms for each, r²SCAN+rVV10 was off by 0.33 eV on average (98% of their mean size), and too low in each. On the same structures the error was 0.26 eV (77%) in HSE06-D3(BJ), 0.21 eV (62%) in rev-vdW-DF2, 0.19 eV (57%) in RPBE. An apparent activation energy of sticking is only a rough measure of the saddle's energy from the gas. RPBE has no dispersion term, so can put a state that dispersion binds, as it does a large adsorbed molecule, far too high. The methods' agreement is therefore also counted without it."], "members": [{"member": "GaN, at an adatom and the nearest rest atom (bare Ga and bare Ga)", "note": "Its own record lists a doubt. In its lowest product a fragment is also bonded to a further atom of the surface, and other members may have missed such a form. Its reaction energy is for the product in which SiH₃ goes to the Ga rest atom and H to the Ga adatom, and its other values are for a path on which SiH₃ goes to the Ga adatom and H to the Ga rest atom.", "r²SCAN+rVV10": 0.32, "HSE06-D3(BJ)": 0.31, "rev-vdW-DF2": 0.32, "RPBE": 0.29, "ωB97M-V": 0.45}, {"member": "InN, at an adatom and the nearest rest atom (bare In and bare In)", "note": "Its own record lists a doubt. In its lowest product a fragment is also bonded to a further atom of the surface, and other members may have missed such a form. One of its states has partly filled levels, and so no true spin state. Its reaction energy is for the product in which SiH₃ goes to the In rest atom and H to the In adatom, and its other values are for a path on which SiH₃ goes to the In adatom and H to the In rest atom.", "r²SCAN+rVV10": 0.21, "HSE06-D3(BJ)": 0.13, "rev-vdW-DF2": 0.27, "RPBE": 0.3}], "agreement": {"margin": 0.03, "all methods but RPBE": {"on_each_member's_sign": {"agree": 2, "disagree": 0}, "on_each_pair's_order": {"agree": 1, "disagree": 0}}, "all methods": {"on_each_member's_sign": {"agree": 2, "disagree": 0}, "on_each_pair's_order": {"agree": 0, "disagree": 0, "too_close_to_tell": 1}}, "HSE06-D3(BJ) against r²SCAN+rVV10": {"on_each_member's_sign": {"agree": 2, "disagree": 0}, "on_each_pair's_order": {"agree": 1, "disagree": 0}, "mean_difference": -0.045, "mean_absolute_difference_as_percent_of_the_mean_size": 17.0, "mean_absolute_difference_in_changes_between_members_as_percent_of_their_mean_size": 63.6}, "rev-vdW-DF2 against r²SCAN+rVV10": {"on_each_member's_sign": {"agree": 2, "disagree": 0}, "on_each_pair's_order": {"agree": 1, "disagree": 0}, "mean_difference": 0.03, "mean_absolute_difference_as_percent_of_the_mean_size": 11.3, "mean_absolute_difference_in_changes_between_members_as_percent_of_their_mean_size": 54.5}, "RPBE against r²SCAN+rVV10": {"on_each_member's_sign": {"agree": 2, "disagree": 0}, "on_each_pair's_order": {"agree": 0, "disagree": 0, "too_close_to_tell": 1}, "mean_difference": 0.03, "mean_absolute_difference_as_percent_of_the_mean_size": 22.6, "mean_absolute_difference_in_changes_between_members_as_percent_of_their_mean_size": 109.1}}}, {"quantity": "the largest rise on the whole way from the reactants to the products, any desorption included, in eV", "methods_and_checks": ["Plane-wave PAW DFT on slabs in the DFT code, with no zero-point terms. A learned potential proposed the structures, r²SCAN+rVV10 converged them, and any other method is a single point on those. This sort of step missed our check against measurements. Against 3 measured activation energies of hydrides' and HCl's sticking on Si(001) and Ge(001), with zero-point terms added and the lowest of our mechanisms for each, r²SCAN+rVV10 was off by 0.33 eV on average (98% of their mean size), and too low in each. On the same structures the error was 0.26 eV (77%) in HSE06-D3(BJ), 0.21 eV (62%) in rev-vdW-DF2, 0.19 eV (57%) in RPBE. An apparent activation energy of sticking is only a rough measure of the saddle's energy from the gas. RPBE has no dispersion term, so can put a state that dispersion binds, as it does a large adsorbed molecule, far too high. The methods' agreement is therefore also counted without it."], "members": [{"member": "GaN, at an adatom and the nearest rest atom (bare Ga and bare Ga)", "note": "Its own record lists a doubt. In its lowest product a fragment is also bonded to a further atom of the surface, and other members may have missed such a form. Its reaction energy is for the product in which SiH₃ goes to the Ga rest atom and H to the Ga adatom, and its other values are for a path on which SiH₃ goes to the Ga adatom and H to the Ga rest atom.", "r²SCAN+rVV10": 0.32, "HSE06-D3(BJ)": 0.31, "rev-vdW-DF2": 0.32, "RPBE": 0.4, "ωB97M-V": 0.45}, {"member": "InN, at an adatom and the nearest rest atom (bare In and bare In)", "note": "Its own record lists a doubt. In its lowest product a fragment is also bonded to a further atom of the surface, and other members may have missed such a form. One of its states has partly filled levels, and so no true spin state. Its reaction energy is for the product in which SiH₃ goes to the In rest atom and H to the In adatom, and its other values are for a path on which SiH₃ goes to the In adatom and H to the In rest atom.", "r²SCAN+rVV10": 0.21, "HSE06-D3(BJ)": 0.13, "rev-vdW-DF2": 0.27, "RPBE": 0.43}], "agreement": {"margin": 0.03, "all methods but RPBE": {"on_each_member's_sign": {"agree": 2, "disagree": 0}, "on_each_pair's_order": {"agree": 1, "disagree": 0}}, "all methods": {"on_each_member's_sign": {"agree": 2, "disagree": 0}, "on_each_pair's_order": {"agree": 0, "disagree": 0, "too_close_to_tell": 1}}, "HSE06-D3(BJ) against r²SCAN+rVV10": {"on_each_member's_sign": {"agree": 2, "disagree": 0}, "on_each_pair's_order": {"agree": 1, "disagree": 0}, "mean_difference": -0.045, "mean_absolute_difference_as_percent_of_the_mean_size": 17.0, "mean_absolute_difference_in_changes_between_members_as_percent_of_their_mean_size": 63.6}, "rev-vdW-DF2 against r²SCAN+rVV10": {"on_each_member's_sign": {"agree": 2, "disagree": 0}, "on_each_pair's_order": {"agree": 1, "disagree": 0}, "mean_difference": 0.03, "mean_absolute_difference_as_percent_of_the_mean_size": 11.3, "mean_absolute_difference_in_changes_between_members_as_percent_of_their_mean_size": 54.5}, "RPBE against r²SCAN+rVV10": {"on_each_member's_sign": {"agree": 2, "disagree": 0}, "on_each_pair's_order": {"agree": 0, "disagree": 0, "too_close_to_tell": 1}, "mean_difference": 0.15, "mean_absolute_difference_as_percent_of_the_mean_size": 56.6, "mean_absolute_difference_in_changes_between_members_as_percent_of_their_mean_size": 127.3}}}, {"quantity": "the saddle's energy from the gas, in eV", "methods_and_checks": ["Plane-wave PAW DFT on slabs in the DFT code, with no zero-point terms. A learned potential proposed the structures, r²SCAN+rVV10 converged them, and any other method is a single point on those. This sort of step missed our check against measurements. Against 3 measured activation energies of hydrides' and HCl's sticking on Si(001) and Ge(001), with zero-point terms added and the lowest of our mechanisms for each, r²SCAN+rVV10 was off by 0.33 eV on average (98% of their mean size), and too low in each. On the same structures the error was 0.26 eV (77%) in HSE06-D3(BJ), 0.21 eV (62%) in rev-vdW-DF2, 0.19 eV (57%) in RPBE. An apparent activation energy of sticking is only a rough measure of the saddle's energy from the gas. RPBE has no dispersion term, so can put a state that dispersion binds, as it does a large adsorbed molecule, far too high. The methods' agreement is therefore also counted without it."], "members": [{"member": "GaN, at an adatom and the nearest rest atom (bare Ga and bare Ga)", "note": "Its own record lists a doubt. In its lowest product a fragment is also bonded to a further atom of the surface, and other members may have missed such a form. Its reaction energy is for the product in which SiH₃ goes to the Ga rest atom and H to the Ga adatom, and its other values are for a path on which SiH₃ goes to the Ga adatom and H to the Ga rest atom.", "r²SCAN+rVV10": -0.25, "HSE06-D3(BJ)": -0.35, "rev-vdW-DF2": -0.11, "RPBE": 0.4, "ωB97M-V": -0.13}, {"member": "InN, at an adatom and the nearest rest atom (bare In and bare In)", "note": "Its own record lists a doubt. In its lowest product a fragment is also bonded to a further atom of the surface, and other members may have missed such a form. One of its states has partly filled levels, and so no true spin state. Its reaction energy is for the product in which SiH₃ goes to the In rest atom and H to the In adatom, and its other values are for a path on which SiH₃ goes to the In adatom and H to the In rest atom.", "r²SCAN+rVV10": -0.22, "HSE06-D3(BJ)": -0.42, "rev-vdW-DF2": -0.05, "RPBE": 0.43}], "agreement": {"margin": 0.03, "all methods but RPBE": {"on_each_member's_sign": {"agree": 2, "disagree": 0}, "on_each_pair's_order": {"agree": 0, "disagree": 1}}, "all methods": {"on_each_member's_sign": {"agree": 0, "disagree": 2}, "on_each_pair's_order": {"agree": 0, "disagree": 1}}, "HSE06-D3(BJ) against r²SCAN+rVV10": {"on_each_member's_sign": {"agree": 2, "disagree": 0}, "on_each_pair's_order": {"agree": 0, "disagree": 0, "too_close_to_tell": 1}, "mean_difference": -0.15, "mean_absolute_difference_as_percent_of_the_mean_size": 63.8, "mean_absolute_difference_in_changes_between_members_as_percent_of_their_mean_size": null}, "rev-vdW-DF2 against r²SCAN+rVV10": {"on_each_member's_sign": {"agree": 2, "disagree": 0}, "on_each_pair's_order": {"agree": 0, "disagree": 0, "too_close_to_tell": 1}, "mean_difference": 0.155, "mean_absolute_difference_as_percent_of_the_mean_size": 66.0, "mean_absolute_difference_in_changes_between_members_as_percent_of_their_mean_size": null}, "RPBE against r²SCAN+rVV10": {"on_each_member's_sign": {"agree": 0, "disagree": 2}, "on_each_pair's_order": {"agree": 0, "disagree": 0, "too_close_to_tell": 1}, "mean_difference": 0.65, "mean_absolute_difference_as_percent_of_the_mean_size": 276.6, "mean_absolute_difference_in_changes_between_members_as_percent_of_their_mean_size": null}}}, {"quantity": "the adsorption energy, in eV", "methods_and_checks": ["Plane-wave PAW DFT on slabs in the DFT code, with no zero-point terms. A learned potential proposed the structures, r²SCAN+rVV10 converged them, and any other method is a single point on those. This sort of step missed our check against measurements. Against 3 measured activation energies of hydrides' and HCl's sticking on Si(001) and Ge(001), with zero-point terms added and the lowest of our mechanisms for each, r²SCAN+rVV10 was off by 0.33 eV on average (98% of their mean size), and too low in each. On the same structures the error was 0.26 eV (77%) in HSE06-D3(BJ), 0.21 eV (62%) in rev-vdW-DF2, 0.19 eV (57%) in RPBE. An apparent activation energy of sticking is only a rough measure of the saddle's energy from the gas. RPBE has no dispersion term, so can put a state that dispersion binds, as it does a large adsorbed molecule, far too high. The methods' agreement is therefore also counted without it."], "members": [{"member": "GaN, at an adatom and the nearest rest atom (bare Ga and bare Ga)", "note": "Its own record lists a doubt. In its lowest product a fragment is also bonded to a further atom of the surface, and other members may have missed such a form. Its reaction energy is for the product in which SiH₃ goes to the Ga rest atom and H to the Ga adatom, and its other values are for a path on which SiH₃ goes to the Ga adatom and H to the Ga rest atom.", "r²SCAN+rVV10": -0.57, "HSE06-D3(BJ)": -0.66, "rev-vdW-DF2": -0.44, "RPBE": 0.11, "ωB97M-V": -0.58}, {"member": "InN, at an adatom and the nearest rest atom (bare In and bare In)", "note": "Its own record lists a doubt. In its lowest product a fragment is also bonded to a further atom of the surface, and other members may have missed such a form. One of its states has partly filled levels, and so no true spin state. Its reaction energy is for the product in which SiH₃ goes to the In rest atom and H to the In adatom, and its other values are for a path on which SiH₃ goes to the In adatom and H to the In rest atom.", "r²SCAN+rVV10": -0.42, "HSE06-D3(BJ)": -0.55, "rev-vdW-DF2": -0.32, "RPBE": 0.13}], "agreement": {"margin": 0.03, "all methods but RPBE": {"on_each_member's_sign": {"agree": 2, "disagree": 0}, "on_each_pair's_order": {"agree": 1, "disagree": 0}}, "all methods": {"on_each_member's_sign": {"agree": 0, "disagree": 2}, "on_each_pair's_order": {"agree": 0, "disagree": 0, "too_close_to_tell": 1}}, "HSE06-D3(BJ) against r²SCAN+rVV10": {"on_each_member's_sign": {"agree": 2, "disagree": 0}, "on_each_pair's_order": {"agree": 1, "disagree": 0}, "mean_difference": -0.11, "mean_absolute_difference_as_percent_of_the_mean_size": 22.2, "mean_absolute_difference_in_changes_between_members_as_percent_of_their_mean_size": 26.7}, "rev-vdW-DF2 against r²SCAN+rVV10": {"on_each_member's_sign": {"agree": 2, "disagree": 0}, "on_each_pair's_order": {"agree": 1, "disagree": 0}, "mean_difference": 0.115, "mean_absolute_difference_as_percent_of_the_mean_size": 23.2, "mean_absolute_difference_in_changes_between_members_as_percent_of_their_mean_size": 20.0}, "RPBE against r²SCAN+rVV10": {"on_each_member's_sign": {"agree": 0, "disagree": 2}, "on_each_pair's_order": {"agree": 0, "disagree": 0, "too_close_to_tell": 1}, "mean_difference": 0.615, "mean_absolute_difference_as_percent_of_the_mean_size": 124.2, "mean_absolute_difference_in_changes_between_members_as_percent_of_their_mean_size": 86.7}}}, {"quantity": "the reaction energy, in eV", "methods_and_checks": ["Plane-wave PAW DFT on slabs in the DFT code, with no zero-point terms. A learned potential proposed the structures, r²SCAN+rVV10 converged them, and any other method is a single point on those. This sort of step missed our check against measurements. Against 3 measured activation energies of hydrides' and HCl's sticking on Si(001) and Ge(001), with zero-point terms added and the lowest of our mechanisms for each, r²SCAN+rVV10 was off by 0.33 eV on average (98% of their mean size), and too low in each. On the same structures the error was 0.26 eV (77%) in HSE06-D3(BJ), 0.21 eV (62%) in rev-vdW-DF2, 0.19 eV (57%) in RPBE. An apparent activation energy of sticking is only a rough measure of the saddle's energy from the gas. RPBE has no dispersion term, so can put a state that dispersion binds, as it does a large adsorbed molecule, far too high. The methods' agreement is therefore also counted without it."], "members": [{"member": "GaN, at an adatom and the nearest rest atom (bare Ga and bare Ga)", "note": "Its own record lists a doubt. In its lowest product a fragment is also bonded to a further atom of the surface, and other members may have missed such a form. Its reaction energy is for the product in which SiH₃ goes to the Ga rest atom and H to the Ga adatom, and its other values are for a path on which SiH₃ goes to the Ga adatom and H to the Ga rest atom.", "r²SCAN+rVV10": -1.5, "HSE06-D3(BJ)": -1.7, "rev-vdW-DF2": -1.31, "RPBE": -0.7}, {"member": "InN, at an adatom and the nearest rest atom (bare In and bare In)", "note": "Its own record lists a doubt. In its lowest product a fragment is also bonded to a further atom of the surface, and other members may have missed such a form. One of its states has partly filled levels, and so no true spin state. Its reaction energy is for the product in which SiH₃ goes to the In rest atom and H to the In adatom, and its other values are for a path on which SiH₃ goes to the In adatom and H to the In rest atom.", "r²SCAN+rVV10": -1.13, "HSE06-D3(BJ)": -1.34, "rev-vdW-DF2": -0.91, "RPBE": -0.43}], "agreement": {"margin": 0.03, "all methods but RPBE": {"on_each_member's_sign": {"agree": 2, "disagree": 0}, "on_each_pair's_order": {"agree": 1, "disagree": 0}}, "all methods": {"on_each_member's_sign": {"agree": 2, "disagree": 0}, "on_each_pair's_order": {"agree": 1, "disagree": 0}}, "HSE06-D3(BJ) against r²SCAN+rVV10": {"on_each_member's_sign": {"agree": 2, "disagree": 0}, "on_each_pair's_order": {"agree": 1, "disagree": 0}, "mean_difference": -0.205, "mean_absolute_difference_as_percent_of_the_mean_size": 15.6, "mean_absolute_difference_in_changes_between_members_as_percent_of_their_mean_size": 2.7}, "rev-vdW-DF2 against r²SCAN+rVV10": {"on_each_member's_sign": {"agree": 2, "disagree": 0}, "on_each_pair's_order": {"agree": 1, "disagree": 0}, "mean_difference": 0.205, "mean_absolute_difference_as_percent_of_the_mean_size": 15.6, "mean_absolute_difference_in_changes_between_members_as_percent_of_their_mean_size": 8.1}, "RPBE against r²SCAN+rVV10": {"on_each_member's_sign": {"agree": 2, "disagree": 0}, "on_each_pair's_order": {"agree": 1, "disagree": 0}, "mean_difference": 0.75, "mean_absolute_difference_as_percent_of_the_mean_size": 57.0, "mean_absolute_difference_in_changes_between_members_as_percent_of_their_mean_size": 27.0}}}]}